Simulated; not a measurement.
{"formula": "C10H9IO2S", "space_group": "P-1", "property": "orbital make-up of the electronic states", "method": {"name": "r²SCAN+rVV10, with Löwdin's projections of the states", "program": "our DFT code", "known_error": "In our tests on 61 crystals, our DFT code and VASP agreed within 0.05 eV on a centre and 1 point on a share nine times in ten, but another choice of orbitals often changes a share by 10 to 60% of itself, and typically moves a centre by 0.1 eV, or by 0.3 for an early metal's d and 0.7 for a metal's p."}, "notes": ["Our DFT code projects the states on free atoms' orbitals, made orthogonal by Löwdin's method, and our own script averages over energy, so counts and shares are approximate.", "A shell's centre is the mean energy of the middle 80% of its filled states, over all its element's atoms, and its marks are the means around their 10% and 90% points. Its count includes its share of the bonds, so a formally empty shell has one too.", "What a shell has below the lowest energy that is counted, as in the 2s bands of N, O and F, is left out, so its count can be short.", "Energies are from the valence-band top, and states are counted down to −12 eV. A shell may have gaps between its marks, so its centre is a mean and needn't be a level. Weight in a distant band can pull a mark far out, and the centre too.", "The shares of the highest filled and the lowest empty state are means over any states that are degenerate with them. Those within 0.3 eV can differ, since a flatter band nearby can outweigh that state.", "The rest of the states lies in shells that aren't named, such as most elements' outer s, or in no orbital, as between the atoms.", "These states are calculated without spin–orbit coupling, which would split I 5p.", "The remaining notes are on the crystal's structure and ground state.", "In a crystal of molecules, the gap in r²SCAN+rVV10 was typically 35 to 45% narrower than by G₀W₀ in our tests."], "structure": {"cell": {"a": 8.024, "b": 7.918, "c": 8.488, "alpha": 102.09, "beta": 100.09, "gamma": 96.65}, "sites": [["C", "2i", 0.0099, 0.0136, 0.2246], ["C", "2i", 0.027, 0.5885, 0.3195], ["C", "2i", 0.0454, 0.7845, 0.551], ["C", "2i", 0.0987, 0.4698, 0.2004], ["C", "2i", 0.1088, 0.9017, 0.7007], ["C", "2i", 0.1279, 0.2509, 0.5272], ["C", "2i", 0.1359, 0.3791, 0.6771], ["C", "2i", 0.1837, 0.0472, 0.3009], ["C", "2i", 0.2456, 0.1638, 0.4527], ["C", "2i", 0.4536, 0.5611, 0.727], ["H", "2i", -0.0038, 0.3939, 0.1003], ["H", "2i", 0.0349, 0.0806, 0.8924], ["H", "2i", 0.1645, 0.3793, 0.2599], ["H", "2i", 0.1919, 0.5438, 0.1506], ["H", "2i", 0.244, 0.9301, 0.7575], ["H", "2i", 0.3794, 0.1825, 0.5121], ["H", "2i", 0.3869, 0.6428, 0.657], ["H", "2i", 0.4381, 0.3612, 0.1806], ["H", "2i", 0.4936, 0.4546, 0.6457], ["O", "2i", 0.1394, 0.6867, 0.4574], ["O", "2i", 0.3832, 0.323, 0.8967], ["S", "2i", 0.3099, 0.4722, 0.841], ["I", "2i", 0.3599, 0.9116, 0.1899]], "relaxed_in": "r²SCAN+rVV10", "starting_structure": "a measured one from the Crystallography Open Database"}, "values": {"filled_shells": {"C 2p": {"electrons_per_atom": 2.8, "centre_eV": -4.99, "lower_mark_eV": -9.1, "upper_mark_eV": -1.1}, "H 1s": {"electrons_per_atom": 0.7, "centre_eV": -5.66, "lower_mark_eV": -9.7, "upper_mark_eV": -3.4}, "O 2p": {"electrons_per_atom": 4.5, "centre_eV": -4.05, "lower_mark_eV": -8.4, "upper_mark_eV": -0.6}, "S 3p": {"electrons_per_atom": 2.8, "centre_eV": -4.89, "lower_mark_eV": -8.6, "upper_mark_eV": -0.6}, "I 5p": {"electrons_per_atom": 4.9, "centre_eV": -1.52, "lower_mark_eV": -4.1, "upper_mark_eV": -0.3}}, "shares_within_0.3_eV_of_the_valence_band_top_percent": {"C 2p": 33, "O 2p": 28, "I 5p": 21, "S 3p": 10, "H 1s": 2, "the rest": 6}, "shares_within_0.3_eV_of_the_conduction_band_bottom_percent": {"C 2p": 84, "H 1s": 4, "O 2p": 3, "S 3p": 1, "I 5p": 1, "the rest": 7}, "shares_of_the_highest_filled_state_percent": {"C 2p": 39, "I 5p": 36, "O 2p": 16, "S 3p": 5, "H 1s": 1, "the rest": 3}, "shares_of_the_lowest_empty_state_percent": {"C 2p": 84, "H 1s": 4, "O 2p": 3, "S 3p": 2, "I 5p": 1, "the rest": 7}}, "ground_state": {"method": "r²SCAN+rVV10", "program": "our DFT code", "energy_above_hull_meV_per_atom": 242, "magnetic_order": "none"}, "notes_on_the_results": {"notes": ["The remaining notes are on the crystal's structure and ground state.", "Its volume ends 7% smaller than in the measured structure from which it began. The calculation leaves out thermal and zero-point expansion."]}, "run_times": {"this_property": ["Our DFT code, r²SCAN+rVV10 single point with density of states (46 atoms, 48 k-points, 392-point k-mesh for the density of states): 2.1 min on 16 vCPUs (Intel Xeon)."]}}